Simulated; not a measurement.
{"formula": "Mg2Ga2S5", "space_group": "P-3m1", "property": "one free layer's structure and bands, and the energy to peel it off the crystal", "method": {"name": "r²SCAN+rVV10, with HSE06 for the gap that is marked so", "program": "dft", "known_error": "In our tests its exfoliation energies lay within the wide scatter of measurements for three crystals and 35% under the one measurement for a fourth, the gaps of 11 monolayers were on average a fifth narrower than tunnelling spectra give on a substrate (which itself narrows them), and the ionisation energies of three dichalcogenides were within 0.15 eV of the usual values on a substrate, so that with the narrow gaps their affinities came out 0.4 to 0.6 eV too large, while wide-gap BN's ionisation energy was 1.5 eV too small. Those tests were all without HSE06."}, "notes": ["The layer's values leave out spin–orbit coupling.", "The shortest contact between the crystal's layers is S–S.", "The layer was relaxed with about 14 Å of vacuum between its images, keeping its symmetry, and wasn't tested for distortions or unstable vibrations. Its cell is converged to about 0.3% by its stress, with any steps made between relaxations in fixed cells.", "The space group and the ground state are the bulk crystal's, as are the sizes of the errors in the later notes, though their warnings about the method hold for the layer too.", "The remaining notes are on the crystal's structure and ground state.", "The gap in r²SCAN+rVV10 is typically 20 to 30% too narrow, by our tests."], "caution": "Some of these results are doubtful; see the notes after them.", "structure": {"free_layer": {"layer_group_in_its_standard_setting": "p-3m1", "cell": {"a": 3.691, "b": 3.691, "gamma": 120.0}, "columns": ["element", "x", "y", "height_Å"], "atoms": [["Mg", 0.3333, 0.6667, -1.511], ["Mg", 0.6667, 0.3333, 1.511], ["Ga", 0.6667, 0.3333, -5.032], ["Ga", 0.3333, 0.6667, 5.032], ["S", 0.3333, 0.6667, -6.025], ["S", 0.6667, 0.3333, -2.853], ["S", 0.0, 0.0, 0.0], ["S", 0.3333, 0.6667, 2.853], ["S", 0.6667, 0.3333, 6.025]], "relaxed_in": "r²SCAN+rVV10"}, "bulk_crystal": {"cell": {"a": 3.691, "c": 15.213}, "sites": [["Mg", "2d", "1/3", "2/3", 0.0993], ["Ga", "2d", "1/3", "2/3", 0.6693], ["S", "1a", 0, 0, 0], ["S", "2d", "1/3", "2/3", 0.3957], ["S", "2d", "1/3", "2/3", 0.8126]], "relaxed_in": "r²SCAN+rVV10", "starting_structure": "a calculated one from the Materials Project"}}, "values": {"exfoliation_energy_meV_per_Å2": 16.1, "exfoliation_energy_meV_per_atom": 21, "layer_band_gap_eV": 1.94, "layer_gap_is_direct": true, "layer_valence_top_at": "Γ", "layer_conduction_bottom_at": "Γ", "layer_band_gap_hse06_eV": 2.49, "layer_ionisation_energy_eV": 5.76, "layer_electron_affinity_eV": 3.82, "layer_magnetic_order": "none", "layer_thickness_between_outermost_nuclei_Å": 12.05, "layer_strain_when_freed_percent": 0.0, "layer_spacing_in_the_crystal_Å": 15.21, "shortest_contact_between_layers_Å": 3.82}, "ground_state": {"method": "r²SCAN+rVV10", "program": "dft", "energy_above_hull_meV_per_atom": 8, "magnetic_order": "none"}, "notes_on_the_results": {"notes": ["Where the edges lie is less sure than the gap, since other valleys may come close.", "In HSE06, by the DFT code, at the same positions and without spin–orbit coupling, the layer's gap is 2.49 eV, direct or nearly so. The crystal's gap in HSE06 is 2.37 eV."]}, "run_times": {"this_property": ["r²SCAN+rVV10 single point, 6 runs (9 atoms): from 6 s to 10 s (both of those: 72 k-points) on 4 vCPUs (AMD EPYC), summing to 46 s.", "r²SCAN+rVV10 relaxation in a fixed cell, 2 runs (9 atoms, 36 k-points, cell with vacuum, 4 steps): 9 to 10 s each on 4 vCPUs (AMD EPYC).", "r²SCAN+rVV10 single point with band energies, 2 runs (9 atoms, 36 k-points, cell with vacuum): 8 s (bands at 6 k-points) and 15 s (bands at 37 k-points) on 4 vCPUs (AMD EPYC).", "HSE06 single point with band energies (9 atoms, 36 k-points, bands at 3 k-points, cell with vacuum): 14 s on 16 vCPUs (AMD EPYC).", "HSE06 single point (9 atoms, 72 k-points): 9 s on 16 vCPUs (AMD EPYC).", "Together these used 12 vCPU-minutes."]}}